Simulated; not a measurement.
{"formula": "Eu3Cu8Sn4", "space_group": "P6_3mc", "property": "plasma frequency and Fermi velocity", "method": {"name": "r²SCAN", "program": "The DFT code and BoltzTraP2 26.3.1", "known_error": "In our tests on 28 metals, its plasma frequencies missed the measured ones by 13% in the median and were mostly too high, most of all in the magnets Fe and FeSn, at 1.7 and 2.6 times the measured."}, "notes": ["BoltzTraP2 interpolated the bands from 1325 irreducible k-points. The sums over the Fermi surface are at 300 K, without spin–orbit coupling. The plasma frequency is Drude's, unscreened. All electrons are taken to have one mean free path λ, which isn't calculated. Correlations that make electrons heavier are left out.", "These are the figures of the magnetic order that is given, and can change much with that order.", "The remaining notes are on the crystal's structure and ground state.", "r²SCAN puts Eu's filled 4f levels too high, which narrows the gap of a compound of divalent Eu or closes it, and its volume can be 5% too small.", "r²SCAN can choose the wrong magnetic order in a metal."], "caution": "The crystal's structure or ground state is in some doubt; see the notes after the results.", "structure": {"cell": {"a": 9.18, "c": 7.761}, "sites": [["Eu", "6c", 0.4751, 0.5249, 0], ["Cu", "2a", 0, 0, 0.2273], ["Cu", "2b", "1/3", "2/3", 0.3303], ["Cu", "6c", 0.0987, 0.9013, 0.9794], ["Cu", "6c", 0.1615, 0.8385, 0.6739], ["Sn", "2b", "1/3", "2/3", 0.6855], ["Sn", "6c", 0.1671, 0.8329, 0.2949]], "relaxed_in": "r²SCAN", "starting_structure": "a measured one from the Crystallography Open Database"}, "values": {"plasma_frequency_eV": 1.26, "rms_fermi_velocity_1e5_m_per_s": 1.51, "resistivity_times_mean_free_path_1e-16_ohm_m2": 51.7, "lowest_plasma_frequency_eV": 1.14, "highest_plasma_frequency_eV": 1.31, "resistivity_times_mean_free_path_along_best_axis_1e-16_ohm_m2": 48.8, "resistivity_times_mean_free_path_along_worst_axis_1e-16_ohm_m2": 58.5}, "ground_state": {"method": "r²SCAN", "program": "dft", "energy_above_hull_meV_per_atom": 15, "magnetic_order": "antiferromagnetic", "kind_of_order_is_decided_in_this_method": false}, "notes_on_the_results": {"notes": ["The plasma frequency is 1.31 eV in the ab plane and 1.14 along c, with a root mean square of 1.26. On their own k-mesh, these sums have 0.50 states per eV and atom at the Fermi level.", "The resistivity times λ is 48.8 × 10⁻¹⁶ Ω m² in the ab plane and 58.5 along c, with a harmonic mean of 51.7.", "The remaining notes are on the crystal's structure and ground state.", "The magnetic order is undecided, since the lowest states are too close to rank with confidence.", "Spin–orbit coupling takes the ground state's density of states at the Fermi level from 0.53 to 0.70 per eV per atom. So large a change may come from a sharp peak, and is then unreliable."]}, "run_times": {"this_property": ["r²SCAN single point with band energies, 46 runs (60 atoms, 144 k-points, spin-polarised): from 9.5 min (bands at 12 k-points) to 37 min (bands at 80 k-points) on 16 vCPUs (Intel Xeon), summing to 18 h.", "BoltzTraP2, band interpolation and Boltzmann transport, 6 runs (60 atoms): from 4 s (104 bands, 12 irreducible k-points) to 38 s (108 bands, 1,325 irreducible k-points) on 4 vCPUs, summing to 91 s.", "Together these used 285 vCPU-hours."]}}